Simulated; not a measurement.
{"formula": "BaIn6Bi2", "space_group": "P4/mmm", "property": "electric field gradients and quadrupole couplings", "method": {"name": "r²SCAN+rVV10", "program": "dft", "known_error": "In our tests on 74 crystals, 83 quadrupole couplings of various elements lay typically 10% from the measured ones, and within 25% four times in five, though small ones can be far off."}, "notes": ["The gradients are for atoms at rest. Vzz is the tensor's principal value of largest size. A coupling is the size of eQVzz/h, for the isotope's tabulated quadrupole moment Q (Stone, IAEA, INDC(NDS)-0833, 2021, and for Bi arXiv:2503.19488). A site's number counts its element's sites in the structure's order. The gradients are calculated with harder PAW data than usual, which can change the gradients at elements other than Bi by about a tenth.", "Spin–orbit coupling is left out, which can move the gradients at and beside In and Bi. In our tests it moved some heavy elements' by next to nothing, and Bi's in Bi₂Se₃ by over half."], "caution": "Some of these results are doubtful; see the notes after them.", "values": {"sites": {"Ba": {"Vzz_1e21_V_per_m2": 5.27, "asymmetry": 0.0, "isotope": "137Ba", "quadrupole_coupling_size_MHz": 30.1, "highest_NQR_line_MHz": 15.0}, "In1": {"Vzz_1e21_V_per_m2": 1.84, "asymmetry": 0.0, "isotope": "115In", "quadrupole_coupling_size_MHz": 34.4, "highest_NQR_line_MHz": 5.73}, "In2": {"Vzz_1e21_V_per_m2": 2.64, "asymmetry": 0.0, "isotope": "115In", "quadrupole_coupling_size_MHz": 49.3, "highest_NQR_line_MHz": 8.22}, "In3": {"Vzz_1e21_V_per_m2": 1.14, "asymmetry": 0.19, "isotope": "115In", "quadrupole_coupling_size_MHz": 21.3, "highest_NQR_line_MHz": 3.55}, "Bi": {"Vzz_1e21_V_per_m2": 55.3, "asymmetry": 0.0, "Vzz_axis": "along c (towards a neighbouring Bi)", "isotope": "209Bi", "quadrupole_coupling_size_MHz": 564, "highest_NQR_line_MHz": 94.0}}}, "structure": {"cell": {"a": 4.703, "c": 12.351}, "sites": [["Ba", "1a", 0, 0, 0], ["In", "1b", 0, 0, 0.5], ["In", "1d", 0.5, 0.5, 0.5], ["In", "4i", 0, 0.5, 0.3079], ["Bi", "2h", 0.5, 0.5, 0.1287]], "relaxed_in": "r²SCAN+rVV10", "starting_structure": "a calculated one from the Alexandria database"}, "ground_state": {"method": "r²SCAN+rVV10", "program": "dft", "energy_above_hull_meV_per_atom": 73, "magnetic_order": "none"}, "notes_on_the_results": {"notes": ["By Löwdin's projections, Bi's p orbital along the axis of Vzz holds 0.95 electrons, and the two across it 1.21 each on average. These counts move charge from anions to cations, so they compare only between sites with like neighbours, and to about 0.03 electron. In our tests such counts followed large changes of a gradient, but not always those of about 10%.", "At Ba, In1, In2 and In3, a coarser mesh of k-points may change the gradient by up to a quarter, or by 0.04 × 10²¹ V/m² where it is small."]}, "run_times": {"this_property": ["r²SCAN+rVV10 single point with electric field gradients, 2 runs (9 atoms, 800 eV cutoff): 50 s (726 k-points) and 90 s (1,568 k-points) on 16 vCPUs (Intel Xeon).", "r²SCAN+rVV10 single point (9 atoms, 324 k-points): 70 s on 4 vCPUs (Intel Xeon).", "Together these used 42 vCPU-minutes."]}}